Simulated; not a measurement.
{"material": "amorphous Ta₀.₉Pr₀.₁O₂.₄ on GaN", "family": "amorphous insulators on GaN and silicon carbide", "design": {"channel": "GaN", "host": "Ta", "guest": "Pr", "share": 0.1, "nitrogen": 0}, "what": "band alignment of amorphous Ta₀.₉Pr₀.₁O₂.₄ on GaN(0001)", "method": "The line-up is the mean of 10 stacks in r²SCAN, and the insulator's edges are the median of 6 vibrating cells in dielectric-dependent PBE0. All were quenched with the learned potential PET-MAD. The channel's edges are HSE06's, with spin–orbit coupling. The code is our DFT code, but for the channel's lattice and spin–orbit shift and the permittivity, which are VASP's. The interfaces are abrupt, with no interlayer. A stack has a gap if r²SCAN gives it over 0.3 eV at its one k-point. The others are averaged in, and the barriers are unsound if they are the majority. The optical permittivity is from r²SCAN in VASP.", "check_against_measurements": {"summary": "Barriers for holes were compared with 18 photoemission values from three groups, mostly of simple oxides on GaN. A change of insulator within one group's values was 0.63 eV off, against 1.03 eV for predicting no change, but among the metal oxides alone it was hardly better than predicting no change. Barriers for electrons failed the same check (1.6 eV off, no better than no change), and oxynitrides, the interface's own dipole and the other properties are unchecked.", "properties": {"barrier for holes": {"bar": "missed, with an error in a change of 0.63 eV, where 0.5 was allowed and predicting no change gives 1.03", "least_change_taken_as_resolved": "0.65 eV"}}, "failed": {"barrier for electrons": "an error in a change of 1.63 eV, against a bar of 0.50 and 1.60 for predicting no change"}}, "known_limit": "Against 12 measured cases on GaN and SiC, ten of this method's conduction edges were within about 0.8 eV, as often high as low. MgO's was about 3 eV too low, and that of an oxide of Al and Ti 1.5 eV too high. So a change in the barrier for electrons between insulators was no better than predicting none. Where our DFT code holds a lanthanide's 4f shell in the core, it uses pslibrary's PAW files with an added f projector. That projector was set by agreement with VASP, so a repeat in VASP isn't wholly independent.", "caveats": ["The learned potential treated Pr as La. DFT has Pr with its 4f shell in the core, so the edges leave out any 4f levels.", "By our own rule, a cell is partly crystallised if its cations' strongest Bragg peak is over half a perfect crystal's. Glassy ones have 0.15 to 0.4 of it, and some lie between.", "The hybrid's gaps of these glasses can miss those of real films by about 2 eV either way. Silica's is 9.9 eV against a measured 8.9 (Afanas'ev and Stesmans, 2000), and MgO's barriers on GaN are 2.3 eV for holes and 0.1 for electrons, against a measured 1.2 and 2.8 (Supardan and colleagues, 2019)."], "against_photoemission": "This very pair wasn't compared. In the check's Ta₂O₅ on GaN, the insulator's conduction edge over the channel's valence edge is 0.78 eV above one group's measured value, and the barrier for holes is 0.44 eV above one group's measured value. This design may miss by another amount.", "percent_of_stacks_with_a_gap": 100.0, "channel_gap_ev": 3.154, "values": {"electron_barrier_ev": 1.342, "hole_barrier_ev": 1.084, "insulator_gap_ev": 5.58, "density_g_cm3": 6.926, "optical_permittivity": 3.963}, "standard_errors_of_sampling": {"electron_barrier_ev": 0.094, "hole_barrier_ev": 0.092, "insulator_gap_ev": 0.062, "density_g_cm3": 0.088, "optical_permittivity": 0.058}, "partly_crystallised_but_counted_with_the_rest": {"stacks": "0 of 10", "cells_of_the_glass": "0 of 6"}, "definitions": "The barrier for holes is the channel's valence edge less the insulator's, and that for electrons is the insulator's conduction edge less the channel's. By our own rule, the glass's valence edge passes over one filled level for every 20 anions, which in oxides usually puts it 0.2 to 0.7 eV under the highest, and with nitrogen can put it further. Its conduction edge passes over up to as many empty levels that are spread over fewer than ten atoms.", "run_times": ["r²SCAN and HSE06 on the channel's crystal in our DFT code (4 atoms): 11 s on 16 vCPUs (Intel Xeon).", "melt, quench and vibrations of the glass with PET-MAD, 6 runs (102 atoms): 1,433 to 1,548 s each on 4 vCPUs (AMD EPYC).", "r²SCAN relaxation of the glass in our DFT code, 6 runs (102 atoms): 159 to 474 s each on 16 vCPUs (AMD EPYC, Intel Xeon).", "levels of the glass in our DFT code, once with HSE06 and twice with dielectric-dependent PBE0, 6 runs (102 atoms): 271 to 498 s each on 16 vCPUs (AMD EPYC).", "melt and quench of the insulator on the channel with PET-MAD, 10 runs (279 atoms): 609 to 1,985 s each on 16 vCPUs (AMD EPYC, Intel Xeon).", "r²SCAN relaxation of the stack in our DFT code, 10 runs (369 atoms): 540 to 1,091 s each on 16 vCPUs (AMD EPYC, Intel Xeon)."]}